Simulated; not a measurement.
{"formula": "Y5Tc2O12", "space_group": "C2/m", "property": "electric field gradients and quadrupole couplings", "method": {"name": "r²SCAN", "program": "dft", "known_error": "In our tests on 74 crystals, none a known magnet or with a U, 83 quadrupole couplings lay typically 10% from the measured ones, but small ones can be far off, and in four salts with nearly degenerate d orbitals Fe's Mössbauer splittings were mostly 1.6 to 3 times too large."}, "notes": ["The gradients are for atoms at rest. Vzz is the tensor's principal value of largest size. A coupling is the size of eQVzz/h, for the isotope's tabulated quadrupole moment Q (Stone, IAEA, INDC(NDS)-0833, 2021). A site's number counts its element's sites in the structure's order.", "The gradients are those of the magnetic state, whose order, uneven filling of the orbitals or slight distortion can give a site a gradient or an asymmetry that the structure's symmetry forbids. Where it makes a site's atoms differ, the largest is given. An NQR line leaves out the hyperfine field of that order, which would split it.", "The remaining notes are on the crystal's structure and ground state.", "r²SCAN can choose the wrong magnetic order, or give one to a crystal that really has none."], "caution": "Some of these results are doubtful; see the notes after them.", "values": {"sites": {"Y1": {"Vzz_1e21_V_per_m2": 8.2, "asymmetry": 0.77}, "Y2": {"Vzz_1e21_V_per_m2": -2.53, "asymmetry": 0.95}, "Y3": {"Vzz_1e21_V_per_m2": -3.04, "asymmetry": 0.21}, "Tc": {"Vzz_1e21_V_per_m2": 10.1, "asymmetry": 0.69, "isotope": "99Tc", "quadrupole_coupling_size_MHz": 31.6, "highest_NQR_line_MHz": 5.05}, "O1": {"Vzz_1e21_V_per_m2": -6.71, "asymmetry": 0.68, "Vzz_axis": "at 90° to its shortest bond (to Tc)", "isotope": "17O", "quadrupole_coupling_size_MHz": 4.15, "highest_NQR_line_MHz": 1.16}, "O2": {"Vzz_1e21_V_per_m2": 4.17, "asymmetry": 0.85, "Vzz_axis": "along b", "isotope": "17O", "quadrupole_coupling_size_MHz": 2.58, "highest_NQR_line_MHz": 0.7}, "O3": {"Vzz_1e21_V_per_m2": -1.38, "asymmetry": 0.3, "Vzz_axis": "at 36° to its shortest bond (to Y)", "isotope": "17O", "quadrupole_coupling_size_MHz": 0.853, "highest_NQR_line_MHz": 0.252}, "O4": {"Vzz_1e21_V_per_m2": -3.84, "asymmetry": 0.52, "Vzz_axis": "at 90° to its shortest bond (to Tc)", "isotope": "17O", "quadrupole_coupling_size_MHz": 2.38, "highest_NQR_line_MHz": 0.681}}}, "structure": {"cell": {"a": 12.355, "b": 5.666, "c": 7.435, "beta": 107.78}, "sites": [["Y", "2a", 0, 0, 0], ["Y", "4i", 0.304, 0, 0.1417], ["Y", "4i", 0.3133, 0, 0.6728], ["Tc", "4h", 0, 0.2212, 0.5], ["O", "4i", 0.0004, 0, 0.2984], ["O", "4i", 0.4989, 0, 0.3227], ["O", "8j", 0.1539, 0.2516, 0.0744], ["O", "8j", 0.164, 0.2521, 0.583]], "relaxed_in": "r²SCAN", "starting_structure": "a calculated one from the Open Quantum Materials Database"}, "ground_state": {"method": "r²SCAN", "program": "dft", "energy_above_hull_meV_per_atom": 0, "magnetic_order": "antiferromagnetic"}, "notes_on_the_results": {"notes": ["By Löwdin's projections, O1's p orbital along the axis of Vzz holds 1.74 electrons, and the two across it 1.57 each on average; O2's p orbital along the axis of Vzz holds 1.60 electrons, and the two across it 1.69 each on average; O4's p orbital along the axis of Vzz holds 1.72 electrons, and the two across it 1.63 each on average. These counts move charge from anions to cations, so they compare only between sites with like neighbours, and to about 0.03 electron. In our tests an imbalance of under 0.2 electron followed the gradient poorly.", "Where the asymmetry is near 1, Vzz's sign and axis say little.", "The remaining notes are on the crystal's structure and ground state.", "Without a U, the gap in r²SCAN of a compound with moments on an open d shell can be several times too narrow."]}, "run_times": {"this_property": ["r²SCAN single point with electric field gradients (38 atoms, 90 k-points, spin-polarised): 87 s on 16 vCPUs (Intel Xeon).", "r²SCAN single point (38 atoms, 90 k-points, spin-polarised): 2.3 min on 16 vCPUs (Intel Xeon).", "Together these used 60 vCPU-minutes."]}}